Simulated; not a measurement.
{"formula": "Sc4InC2As", "space_group": "P-6m2", "property": "plasma frequency and Fermi velocity", "method": {"name": "r²SCAN", "program": "The DFT code and BoltzTraP2 26.3.1", "known_error": "In our tests on 28 metals, its plasma frequencies missed the measured ones by 13% in the median and were mostly too high, most of all in the magnets Fe and FeSn, at 1.7 and 2.6 times the measured."}, "notes": ["BoltzTraP2 interpolated the bands from 735 irreducible k-points. The sums over the Fermi surface are at 300 K, without spin–orbit coupling. The plasma frequency is Drude's, unscreened. All electrons are taken to have one mean free path λ, which isn't calculated. Correlations that make electrons heavier are left out."], "caution": "Some of these results are doubtful; see the notes after them.", "structure": {"cell": {"a": 3.366, "c": 14.232}, "sites": [["Sc", "2g", 0, 0, 0.3557], ["Sc", "2h", "1/3", "2/3", 0.1836], ["In", "1a", 0, 0, 0], ["C", "2i", "2/3", "1/3", 0.2687], ["As", "1d", "1/3", "2/3", 0.5]], "relaxed_in": "r²SCAN", "starting_structure": "a calculated one from the Open Quantum Materials Database"}, "values": {"plasma_frequency_eV": 4.62, "rms_fermi_velocity_1e5_m_per_s": 6.87, "resistivity_times_mean_free_path_1e-16_ohm_m2": 19.2, "lowest_plasma_frequency_eV": 0.13, "highest_plasma_frequency_eV": 5.66, "resistivity_times_mean_free_path_along_best_axis_1e-16_ohm_m2": 12.8, "resistivity_times_mean_free_path_along_worst_axis_1e-16_ohm_m2": null}, "ground_state": {"method": "r²SCAN", "program": "dft", "energy_above_hull_meV_per_atom": 76, "magnetic_order": "none"}, "notes_on_the_results": {"notes": ["The plasma frequency is 5.66 eV in the ab plane and 0.13 along c, with a root mean square of 4.62. On their own k-mesh, these sums have 0.30 states per eV and atom at the Fermi level.", "The resistivity times λ is 12.8 × 10⁻¹⁶ Ω m² in the ab plane and 11000 along c, with a harmonic mean of 19.2. A product of over 999 isn't given as a value, since it is only rough, and the k-mesh's noise can make it far too low.", "A plasma frequency under 0.2 eV may be mostly the k-mesh's noise."]}, "run_times": {"this_property": ["r²SCAN single point with band energies, 2 runs (8 atoms, 432 k-points): 16 s (bands at 72 k-points) and 20 s (bands at 126 k-points) on 4 vCPUs (AMD EPYC).", "r²SCAN single point with band energies, 5 runs (8 atoms, 432 k-points): from 11 s to 18 s (both of those: bands at 320 k-points) on 16 vCPUs (AMD EPYC), summing to 68 s.", "BoltzTraP2, band interpolation and Boltzmann transport, 4 runs (8 atoms, 5 bands): from 6 s (72 irreducible k-points) to 10 s (735 irreducible k-points) on 4 vCPUs (AMD EPYC), summing to 30 s.", "Together these used 23 vCPU-minutes."]}}